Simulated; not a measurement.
{"formula": "NpNi4Hg", "space_group": "F-43m", "property": "magnetic ground state among collinear orders", "method": {"name": "r²SCAN", "program": "dft", "known_error": "On compounds of Ce, Yb and the actinides in our tests, it told rightly whether a magnet has a net moment or is an antiferromagnet in 29 of 41, and gave moments to 30 of 43 that have no magnetic order."}, "notes": ["The moments are spins alone, and a site's is that within a sphere whose radius is about 0.4 of its atom's shortest bond.", "The values with spin–orbit coupling rest on a further run, with no atom moved and the spins started along c. All the others leave it out. A small change in an actinide's spin doesn't show that the coupling matters little.", "A partly filled 5f shell has several states in r²SCAN, and a calculation can end in one that is up to 0.1 eV per atom above the lowest, with another gap and another ranking of the magnetic orders. In our tests, r²SCAN's volumes for metals with moments on uranium, plutonium or americium ran from 6% too small to 15% too large.", "The moments on neptunium are the spins alone, without the orbital moment, which opposes the spin and is usually as large or larger. The real moments on neptunium, and their order, may be quite different, and in many such metals they vanish.", "Plain r²SCAN's moments in the antiferromagnetic metals that we tested were about right where the measured ones are large, but 1 to 2 μB too high where those are about 2 μB or less. Plain r²SCAN also gives moments, small or large, to many metals that have no magnetic order.", "DFT can miss strong correlation in the 5f bands of neptunium, so the real states at the Fermi level may be quite different."], "caution": "Some of these results are doubtful; see the notes after them.", "values": {"magnetic_order": "antiferromagnetic", "kind_of_order_is_decided_in_this_method": true, "net_moment_μB_per_formula_unit": 0.0, "site_moments_μB": {"Np": [3.06, -3.06], "Ni": [0.16, -0.16, 0.06, -0.06]}, "with_spin_orbit": {"sizes_of_spin_moments_μB": {"Np": 2.86, "Ni": {"from": 0.05, "to": 0.15}}}, "without_it_on_the_same_k_points": {"sizes_of_spin_moments_μB": {"Np": 3.06, "Ni": {"from": 0.06, "to": 0.16}}}, "list_of_orders": [{"order": "the ground state's order (spins opposed in half of the Np–Np pairs at 4.95 Å and all at 7.00 Å)", "energy_meV_per_magnetic_atom": -5.3}, {"order": "parallel spins", "energy_meV_per_magnetic_atom": 0}, {"order": "spins opposed in 2/3 of the Np–Np pairs at 4.95 Å and none at 7.00 Å", "energy_meV_per_magnetic_atom": 1.0}, {"order": "spins opposed in 2/3 of the Np–Np pairs at 4.95 Å and 1/3 at 7.00 Å", "energy_meV_per_magnetic_atom": 1.2}]}, "structure": {"cell": {"a": 7}, "sites": [["Np", "4a", 0, 0, 0], ["Ni", "16e", 0.6243, 0.6243, 0.6243], ["Hg", "4c", 0.25, 0.25, 0.25]], "relaxed_in": "r²SCAN", "starting_structure": "a calculated one from the Alexandria database"}, "ground_state": {"method": "r²SCAN", "program": "dft", "energy_above_hull_meV_per_atom": 0}, "notes_on_the_results": {"notes": ["By their coarse meshes of k-points, the list's energies can be several meV off.", "Spins are opposed in half of the Np–Np pairs at 4.95 Å and in all at 7.00 Å. The spins form alternating (111) layers, 4.0 Å apart.", "This is the lowest state found from four collinear starts. The list's distances and energies, per Np, are from rougher runs with fewer k-points, on the structure relaxed from parallel spins. With the full k-points, and relaxed only where that promised a gain, this state lies 7.6 meV per Np below parallel spins. Relaxing this order promised next to no gain, so its structure is the one to which the parallel start relaxed."]}}